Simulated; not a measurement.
{"formula": "SiSb2", "space_group": "Pbam", "property": "one free layer's structure and bands, and the energy to peel it off the crystal", "method": {"name": "r²SCAN+rVV10, with HSE06 for the gap that is marked so", "program": "dft", "known_error": "In our tests its exfoliation energies lay within the wide scatter of measurements for three crystals and 35% under the one measurement for a fourth, the gaps of 11 monolayers were on average a fifth narrower than tunnelling spectra give on a substrate (which itself narrows them), and the ionisation energies of three dichalcogenides were within 0.15 eV of the usual values on a substrate, so that with the narrow gaps their affinities came out 0.4 to 0.6 eV too large, while wide-gap BN's ionisation energy was 1.5 eV too small. Those tests were all without HSE06."}, "notes": ["X lies along the layer's a, and Y along its b.", "The layer's other figures leave out spin–orbit coupling.", "The layer was relaxed with about 14 Å of vacuum between its images, keeping its symmetry, and wasn't tested for distortions or unstable vibrations. Its cell is converged to about 0.3% by its stress, with any steps made between relaxations in fixed cells.", "The space group and the ground state are the bulk crystal's, as are the sizes of the errors in the later notes, though their warnings about the method hold for the layer too.", "The remaining notes are on the crystal's structure and ground state.", "Without spin–orbit coupling, a narrow gap in r²SCAN+rVV10 of a compound of Sb, Te, Hg or Tl can be too wide as well as too narrow."], "caution": "Some of these results are doubtful; see the notes after them.", "structure": {"free_layer": {"layer_group_in_its_standard_setting": "pm2_1b", "cell": {"a": 4.028, "b": 11.225, "gamma": 90.0}, "columns": ["element", "x", "y", "height_Å"], "atoms": [["Si", 0.0, 0.0727, -1.581], ["Si", 0.5, 0.7923, -0.294], ["Si", 0.5, 0.2923, 0.294], ["Si", 0.0, 0.5727, 1.581], ["Sb", 0.0, 0.2445, -3.313], ["Sb", 0.5, 0.9401, -2.295], ["Sb", 0.5, 0.3866, -2.116], ["Sb", 0.0, 0.6522, -0.838], ["Sb", 0.0, 0.1522, 0.838], ["Sb", 0.5, 0.8866, 2.116], ["Sb", 0.5, 0.4401, 2.295], ["Sb", 0.0, 0.7445, 3.313]], "relaxed_in": "r²SCAN+rVV10"}, "bulk_crystal": {"cell": {"a": 10.831, "b": 16.053, "c": 4.067}, "sites": [["Si", "4g", 0.0897, 0.1381, 0], ["Si", "4h", 0.1898, 0.7615, 0.5], ["Sb", "4g", 0.1633, 0.2903, 0], ["Sb", "4g", 0.2727, 0.0331, 0], ["Sb", "4h", 0.0533, 0.8957, 0.5], ["Sb", "4h", 0.0849, 0.6127, 0.5]], "relaxed_in": "r²SCAN+rVV10", "starting_structure": "a guess, made by putting other elements into another crystal's structure, and relaxing or resizing it with learned potentials"}}, "values": {"exfoliation_energy_meV_per_Å2": 21.7, "exfoliation_energy_meV_per_atom": 80, "layer_band_gap_eV": 1.35, "layer_gap_is_direct": null, "layer_least_direct_gap_eV": 1.38, "layer_least_direct_gap_at": "Γ", "layer_band_gap_hse06_eV": 1.64, "layer_band_gap_with_spin_orbit_eV": 1.29, "layer_ionisation_energy_eV": 5.01, "layer_electron_affinity_eV": 3.65, "layer_magnetic_order": "none", "layer_thickness_between_outermost_nuclei_Å": 6.63, "layer_strain_when_freed_percent": {"least": -1.0, "greatest": 3.6}, "layer_spacing_in_the_crystal_Å": 8.03, "shortest_contact_between_layers_Å": 3.54}, "ground_state": {"method": "r²SCAN+rVV10", "program": "dft", "energy_above_hull_meV_per_atom": 102, "magnetic_order": "none"}, "notes_on_the_results": {"notes": ["The layer's gap comes out indirect, with its valence top at a point 0.1 of the way from Γ to X and its conduction bottom at a point 0.5 of the way from Γ to Y, but by under 0.1 eV, too little for the method to settle.", "In HSE06, by the DFT code, at the same positions and without spin–orbit coupling, the layer's gap is 1.64 eV, direct or nearly so. The crystal's gap in HSE06 is 0.81 eV.", "In the DFT code's r²SCAN+rVV10, the layer's gap is 1.29 eV with spin–orbit coupling and 1.35 eV without.", "The shortest contact between the crystal's layers is Sb–Sb, which may be partly a chemical bond, unlike those in the van der Waals crystals of our tests."]}, "run_times": {"this_property": ["r²SCAN+rVV10 single point, 9 runs (24 atoms, 72 k-points): 16 to 40 s each on 16 vCPUs (Intel Xeon), summing to 5.2 min.", "r²SCAN+rVV10 single point, 3 runs (12 atoms, cell with vacuum): from 24 s (8 k-points) to 37 s (24 k-points) on 4 vCPUs (Intel Xeon), summing to 96 s.", "r²SCAN+rVV10 relaxation in a fixed cell, 6 runs (12 atoms, 24 k-points, cell with vacuum): from 18 s (4 steps) to 31 s (6 steps) on 16 vCPUs (Intel Xeon), summing to 2.3 min.", "r²SCAN+rVV10 single point with band energies, 6 runs (12 atoms, cell with vacuum): from 13 s (12 k-points, bands at 20 k-points) to 30 s (10 k-points, bands at 32 k-points) on 16 vCPUs (Intel Xeon), summing to 2.1 min.", "HSE06 single point with band energies, 2 runs: 24 s (12 atoms, 6 k-points, bands at 4 k-points, cell with vacuum) and 48 s (24 atoms, 12 k-points, bands at 5 k-points) on 32 vCPUs (Intel Xeon).", "r²SCAN+rVV10+SOC single point with band energies (12 atoms, 8 k-points, bands at 16 k-points, cell with vacuum): 51 s on 16 vCPUs (Intel Xeon).", "Together these used 3.5 vCPU-hours."]}}